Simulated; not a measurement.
{"formula": "Pd3Si", "space_group": "Pnma", "property": "relaxed structure and ground state", "method": {"name": "MS2", "program": "VASP 6.6.1", "in_general": "The crystal is relaxed with density functional theory in VASP, a plane-wave PAW code, using MS2, a meta-GGA functional, with spin. DFT starts from a learned potential's guess (PET-MAD or PET-OMat) where that lies near the starting structure, and from the starting structure too where the guess goes far. A few collinear magnetic orders are tried wherever a moment survives, and the relaxation keeps the starting symmetry unless such an order lowers it. All this is at 0 K, for perfectly ordered crystals, without zero-point energy, spin–orbit coupling, a Hubbard U or long-range dispersion forces. VASP gives the energies, forces and stresses, and our own optimiser moves the atoms and the cell, with the stress corrected for the finite cutoff. In our tests, runs on one structure settled in states up to 0.17 eV per atom apart, and volumes were up to 8% too small."}, "structure": {"cell": {"a": 5.757, "b": 7.543, "c": 5.242}, "sites": [["Pd", "4c", 0.005, 0.25, 0.0934], ["Pd", "8d", 0.1814, 0.0495, 0.6775], ["Si", "4c", 0.3977, 0.25, 0.9683]], "relaxed_in": "MS2", "starting_structure": "a calculated one from the Materials Project", "before_relaxation": {"space_group": "Pnma", "cell": {"a": 5.823, "b": 7.556, "c": 5.292}, "sites": [["Pd", "4c", 0.0054, 0.25, 0.0965], ["Pd", "8d", 0.1783, 0.0521, 0.6769], ["Si", "4c", 0.394, 0.25, 0.9701]]}}, "values": {"volume_Å3_per_atom": 14.23, "density_g_per_cm3": 10.13, "formation_energy_eV_per_atom": -0.557, "band_gap_eV": 0.0, "magnetic_order": "none"}, "notes_on_the_results": {"notes": ["Relaxed Pd₃Si: space group Pnma, 16 atoms in the primitive cell, 14.23 Å³ per atom, 10.13 g/cm³", "Neighbours: Pd1 has 2 Si at 2.35 and 2.38 Å (121° apart) and 8 Pd at 2.77 to 2.93 Å. Pd2 has 3 Si (1 at 2.35, 1 at 2.48 and 1 at 2.55 Å) and 10 Pd at 2.77 to 3.02 Å. Si has 8 Pd at 2.35 to 2.55 Å. The shortest Si–Si distance is 3.68 Å.", "DFT ends in this structure both from the starting structure and from a learned potential's guess.", "Formation energy: −0.557 eV per atom, from fcc Pd (space group Fm-3m, ferromagnetic in MS2, unlike the real metal) and Si (space group Fd-3m).", "Magnetism: no moments. No lower state came from starting with parallel spins.", "Band gap (MS2): none, so it is a metal. Its electrons could fill whole bands, but these overlap the next by at least 0.73 eV. The density of states at the Fermi level, averaged over about 0.1 eV, is 0.19 per eV per atom."]}, "run_times": {"this_calculation": ["VASP, MS2 single point, 3 runs (16 atoms, light settings): from 6.2 min (96 k-points) to 8.4 min (24 k-points, spin-polarised) on 4 vCPUs (Intel Xeon), summing to 21 min.", "VASP, MS2 single point, 3 runs (16 atoms): from 3.5 min (128 k-points) to 8.2 min (200 k-points) on 16 vCPUs, summing to 17 min.", "The learned potential PET-OMat, finite-difference Hessian to precondition DFT's relaxation, 3 runs (16 atoms): 13 to 14 s each on 4 vCPUs (AMD EPYC), summing to 40 s.", "VASP, MS2 relaxation, 3 runs (16 atoms): from 4.2 min (36 k-points, 3 steps) to 27 min (80 k-points, 10 steps) on 16 vCPUs, summing to 42 min.", "VASP, MS2 single point with band energies (16 atoms, 200 k-points, bands at 509 k-points): 72 min on 16 vCPUs (Intel Xeon).", "Together these used 36 vCPU-hours."]}}